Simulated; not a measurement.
{"formula": "Mg2I3Br", "space_group": "C2/m", "property": "effective masses", "method": {"name": "r²SCAN+rVV10 without spin–orbit coupling or phonons, as the bare bands' conductivity masses, averaged over each edge's carriers at 300 K", "program": "The DFT code and BoltzTraP2 26.3.1", "known_error": "In our tests against HSE06 with spin–orbit coupling, r²SCAN's mean masses were 8% off for the electrons of 12 semiconductors and 13% off for the holes of nine, which were mostly too light."}, "notes": ["The layers lie in the bc plane.", "A carrier's mass is the harmonic mean over directions.", "The distance to the next band is the least at one k-point, among the states within 0.1 eV of the edge.", "Spin–orbit coupling on its heavy atoms can change the masses markedly.", "Coordinates of k are in the reciprocal axes of the conventional cell.", "The remaining notes are on the crystal's structure and ground state.", "The gap of a halide in r²SCAN+rVV10 is typically 25 to 35% too narrow, by our tests.", "With spin–orbit coupling a gap in r²SCAN+rVV10 is usually too narrow, so it needn't be nearer the real one than the gap without."], "caution": "Some of these results are doubtful; see the notes after them.", "values": {"electron_mass_mₑ": 0.46, "electron_masses_by_direction_mₑ": {"along b": 0.38, "at 5° from c": 0.44, "at 5° from the normal to the bc plane": 0.63}, "electron_mass_within_layers_mₑ": 0.41, "electron_density_of_states_mass_mₑ": 0.78, "effective_density_of_conduction_states_at_300_K_per_cm3": 1.7e+19, "conduction_bottom_at": "zone-boundary point k = (1, 0, −1)", "distance_to_the_next_conduction_band_eV": 0.42, "hole_mass_mₑ": 0.93, "hole_masses_by_direction_mₑ": {"along b": 0.37, "along a": 2.3, "normal to the ab plane": 30}, "hole_mass_within_layers_mₑ": 0.68, "hole_density_of_states_mass_mₑ": 1.8, "effective_density_of_valence_states_at_300_K_per_cm3": 6e+19, "valence_top_at": "zone-boundary point k = (0, 0, 0.5)", "distance_to_the_next_valence_band_eV": 0.1}, "structure": {"cell": {"a": 17.895, "b": 4.087, "c": 14.067, "beta": 129.88}, "sites": [["Mg", "4i", 0.2497, 0, 0.1271], ["Mg", "4i", 0.2506, 0, 0.6283], ["I", "4i", 0.1242, 0, 0.1892], ["I", "4i", 0.3729, 0, 0.5537], ["I", "4i", 0.3733, 0, 0.0638], ["Br", "4i", 0.1483, 0, 0.7089]], "relaxed_in": "r²SCAN+rVV10", "starting_structure": "a calculated one from the Alexandria database"}, "ground_state": {"method": "r²SCAN+rVV10", "program": "dft", "energy_above_hull_meV_per_atom": 12, "magnetic_order": "none"}, "notes_on_the_results": {"notes": ["With spin–orbit coupling the valence top is at Γ, so the holes' masses may differ from these."]}, "run_times": {"this_property": ["r²SCAN+rVV10 single point with band energies, 6 runs (12 atoms, 36 k-points): from 9 s (bands at 261 k-points) to 87 s (bands at 268 k-points) on 16 vCPUs, summing to 2.8 min.", "BoltzTraP2, band interpolation and Boltzmann transport (12 atoms, 8 bands, 793 irreducible k-points): 33 s on 4 vCPUs (AMD EPYC).", "Together these used 47 vCPU-minutes."]}}